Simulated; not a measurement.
{"formula": "HoCu4Au", "space_group": "F-43m", "property": "orbital make-up of the electronic states", "method": {"name": "r²SCAN, with Löwdin's projections of the states", "program": "our DFT code", "known_error": "In our tests on 61 crystals, our DFT code and VASP agreed within 0.05 eV on a centre and 1 point on a share nine times in ten, but another choice of orbitals often changes a share by 10 to 60% of itself, and typically moves a centre by 0.1 eV, or by 0.3 for an early metal's d and 0.7 for a metal's p."}, "notes": ["Our DFT code projects the states on free atoms' orbitals, made orthogonal by Löwdin's method, and our own script averages over energy, so counts and shares are approximate.", "A shell's centre is the mean energy of the middle 80% of its filled states, over all its element's atoms, and its marks are the means around their 10% and 90% points. Its count includes its share of the bonds, so a formally empty shell has one too.", "Energies are from the Fermi level, and states are counted down to −12 eV, or −17 for Ho 5d. A shell may have gaps between its marks, so its centre is a mean and needn't be a level. Weight in a distant band can pull a mark far out, and the centre too.", "Densities of states are of both spins, and are converged to about 5%, except beside narrow peaks and in dips. Those at the Fermi level are averaged over about 0.1 eV, so beside a steep edge they take in its tail.", "The d shell of Ho is wide enough to take in part of the neighbours' states, so its weight in the filled states and at the Fermi level can be too high.", "These states are calculated without spin–orbit coupling, which would split Au 5d.", "The remaining notes are on the crystal's structure and ground state.", "Ho is calculated as trivalent, with its 4f electrons held in the core, so their moment and levels are left out. Its PAW file is pslibrary's, regenerated with an added f projector that was set by agreement with VASP.", "The ground state's values with spin–orbit coupling are our DFT code's without it, plus the changes that VASP finds in r²SCAN, since our DFT code can't add it with our PAW files that hold 4f electrons in the core."], "caution": "Some of these results are doubtful; see the notes after them.", "values": {"filled_shells": {"Ho 5d": {"electrons_per_atom": 2.6, "centre_eV": -2.96, "lower_mark_eV": -6.0, "upper_mark_eV": -0.2}, "Cu 3d": {"electrons_per_atom": 9.7, "centre_eV": -3.08, "lower_mark_eV": -4.4, "upper_mark_eV": -2.1}, "Au 5d": {"electrons_per_atom": 9.6, "centre_eV": -4.88, "lower_mark_eV": -5.8, "upper_mark_eV": -2.8}}, "states_at_the_fermi_level_per_eV_per_atom": 0.53, "mean_states_per_eV_per_atom_in_ranges_from_the_fermi_level": {"−1.5 to 0 eV": 0.33, "−0.3 to 0 eV": 0.59, "0 to 0.3 eV": 0.37, "0 to 1.5 eV": 0.22}, "shares_at_the_fermi_level_percent": {"Ho 5d": 30, "Cu 3d": 22, "Au 5d": 1, "the rest": 46}, "states_at_the_fermi_level_per_eV_per_atom_of_its_element": {"Ho 5d": 0.97, "Cu 3d": 0.18, "Au 5d": 0.039}}, "structure": {"cell": {"a": 7.035}, "sites": [["Ho", "4a", 0, 0, 0], ["Cu", "16e", 0.6242, 0.6242, 0.6242], ["Au", "4c", 0.25, 0.25, 0.25]], "relaxed_in": "r²SCAN", "starting_structure": "a calculated one from the Materials Project"}, "ground_state": {"method": "r²SCAN", "program": "our DFT code", "energy_above_hull_meV_per_atom": 0, "magnetic_order_without_4f_moments": "none"}, "notes_on_the_results": {"notes": ["Within 1.5 eV of the Fermi level the density of states, per eV and atom and averaged over about 0.1 eV, is highest (0.63) at −0.20 eV. It stays above half of that from −0.53 to +0.68 eV. Within 1.5 eV of the Fermi level it is lowest (0.004) at +1.35 eV.", "The rest of the states lies in shells that aren't named, such as most elements' outer s, or in no orbital, as between the atoms. At the Fermi level it is so large that the named shells are a poor description. Most metals' empty p shells aren't projected on, so their neighbours' counts and shares take in part of that weight."]}, "run_times": {"this_property": ["Our DFT code, r²SCAN single point with density of states (6 atoms, 9×9×9 k-mesh, 16×16×16 k-mesh for the density of states): 89 s on 4 vCPUs (Intel Xeon)."]}}